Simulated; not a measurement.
{"formula": "RbAuBr5", "space_group": "C2/c", "property": "band gap", "method": {"name": "HSE06, without phonons or spin–orbit coupling, but for the values that name the coupling", "program": "dft", "known_error": "In our tests HSE06 closed several narrow gaps, of up to 0.3 eV, and an optical one of 0.75 eV. A zero can also be false where the real crystal has a lower symmetry."}, "notes": ["The calculation keeps the crystal's symmetry, so it could miss a gap that needs orbitals or charges to order, or atoms to pair."], "caution": "The crystal's structure or ground state is in some doubt; see the notes after the results.", "values": {"band_gap_eV": 0.0, "band_gap_with_spin_orbit_eV": 0.0}, "structure": {"cell": {"a": 12.831, "b": 7.146, "c": 10.936, "beta": 114.87}, "sites": [["Rb", "4e", 0, 0.5017, 0.25], ["Au", "4a", 0, 0, 0], ["Br", "4e", 0, 1.0057, 0.25], ["Br", "8f", 0.1335, 0.2701, 0.0634], ["Br", "8f", 0.1637, 0.2199, 0.5865]], "relaxed_in": "r²SCAN+rVV10", "starting_structure": "a calculated one from the Alexandria database"}, "ground_state": {"method": "r²SCAN+rVV10", "program": "dft", "energy_above_hull_meV_per_atom": 88, "band_gap_eV": 0.0, "band_gap_with_spin_orbit_eV": 0.0, "magnetic_order": "none"}, "notes_on_the_results": {"notes": ["The valence and conduction bands overlap, by at least 0.12 eV.", "When HSE06 is made self-consistent with spin–orbit coupling, any gap is still under 0.05 eV.", "The remaining notes are on the crystal's structure and ground state.", "The crystal's strongest bonds, judged by their lengths, formed layers before its relaxation, and now form a three-dimensional network.", "The ground state's bands, in r²SCAN+rVV10, touch or overlap only slightly, and that functional can close a real gap.", "Spin–orbit coupling takes the ground state's density of states at the Fermi level from 0.17 to 0.05 per eV per atom."]}, "run_times": {"this_property": ["HSE06 single point with band energies (14 atoms, 45 k-points, bands at 6 k-points): 3.5 min on 32 vCPUs (AMD EPYC).", "HSE06+SOC single point with band energies (14 atoms, 45 k-points, bands at 3 k-points): 55 min on 32 vCPUs (AMD EPYC).", "Together these used 31 vCPU-hours."]}}